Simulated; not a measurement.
{"formula": "ZnP2", "space_group": "P4_32_12", "property": "point defect", "of": {"defect": "Si on P's site", "site": ["P", "8b", 0.1808, 0.6967, 0.441]}, "method": {"name": "HSE06 supercell at one k-point, with the atoms held where r²SCAN left them after a search in PBEsol, and corrected for its size", "program": "VASP 6.6.1, with our DFT code for the band gap and the permittivities, and pydefect 0.10.1 for the correction", "known_error": "Only two deep acceptors' levels were checked, which were 0.06 and 0.13 eV deeper than measured."}, "notes": ["Only the nearest neighbours are listed, so longer bonds may be left out.", "The remaining notes are on the crystal's structure and ground state.", "The gap in r²SCAN is typically 20 to 30% too narrow, by our tests."], "structure": {"cell": {"a": 5.059, "c": 18.432}, "sites": [["Zn", "8b", 0.1374, 0.3457, 0.1991], ["P", "8b", 0.0087, 0.0178, 0.374], ["P", "8b", 0.1808, 0.6967, 0.441]], "relaxed_in": "r²SCAN", "starting_structure": "a measured one from the Crystallography Open Database"}, "values": {"host_band_gap_eV": 2.15, "stable_charges": [1, 0, -1], "transition_levels": [{"charges": "+1/0", "above_valence_band_eV": 0.18, "below_conduction_band_eV": 1.97}, {"charges": "0/-1", "above_valence_band_eV": 0.77, "below_conduction_band_eV": 1.38}]}, "ground_state": {"method": "r²SCAN", "program": "our DFT code", "energy_above_hull_meV_per_atom": 0, "magnetic_order": "none"}, "notes_on_the_results": {"notes": ["Charges from +1 to −1 were calculated, in a supercell of 96 atoms whose images lie 10.1 Å apart. There, at one mean-value k-point, away from Γ, VASP relaxed seven defect structures with PBEsol, and then, with r²SCAN, the best at each charge that the defect held. A relaxation stops, often at its first step in the second functional, once it is predicted to gain under 4 meV more in the first or 8 meV in the second, and that gain is counted. One that runs out of steps may have up to 50 meV left. The size correction (after Kumagai and Oba) uses a static permittivity of 9.5 to 10.2 by axis. Of two sites it is on the one that is lowest at a charge of −1, by 0.07 eV in PBEsol. Its other charges were started only there, and on another site its levels may differ.", "VASP then ran HSE06 on three of the defect's structures and on the perfect cell, with the atoms held. Those are the states that were stable in r²SCAN or might become so, and the hybrid hasn't tested any other charge. The valence-band top is the perfect cell's highest level, moved by r²SCAN's step from its k-point to the true top, and the gap of 2.1 eV is HSE06's by our DFT code.", "As the Fermi level rises through the gap, the defect's charge goes from +1 to 0, then −1. (+1/0) lies 0.18 eV above the valence-band top and 1.97 eV below the conduction-band bottom. (0/−1) lies 0.77 eV above the valence-band top and 1.38 eV below the conduction-band bottom.", "Counting from the valence-band top, the study from r²SCAN's energies, in the same gap, has (+1/0) at 0.30 eV; (0/−1) at 0.81 eV. Not all of that study's levels are settled.", "At a charge of −1, it has 2 P at 2.23 to 2.26 Å and 2 Zn at 2.33 to 2.38 Å, where P had 2 P at 2.17 to 2.22 Å and 2 Zn at 2.35 to 2.40 Å. At a charge of 0, with one unpaired electron and 44% of the atoms' spin on one Si and one Zn, it has 2 P at 2.24 Å and 2 Zn at 2.43 Å, where P had 2 P at 2.17 to 2.22 Å and 2 Zn at 2.35 to 2.40 Å. At a charge of +1, it has 2 P at 2.23 Å and 2 Zn at 2.43 to 2.56 Å, where P had 2 P at 2.17 to 2.22 Å and 2 Zn at 2.35 to 2.40 Å."]}, "run_times": {"this_property": ["Our DFT code, r²SCAN single point (24 atoms, 32 k-points): 16 s on 4 vCPUs (AMD EPYC).", "Our DFT code, HSE06 single point with band energies (24 atoms, 36 k-points, bands at 1 k-point): 2.8 min on 16 vCPUs (AMD EPYC).", "Our DFT code, r²SCAN single point with band energies (24 atoms, 36 k-points, bands at 4 k-points): 17 s on 4 vCPUs (AMD EPYC).", "Our DFT code, r²SCAN DFPT Γ-point phonons, permittivity and Born charges with their ground state (24 atoms, 32 k-points, further k-points of its own for the field's response): 2.4 min on 16 vCPUs (AMD EPYC).", "pydefect, finite-size charge corrections, 9 runs: 2 to 3 s each on 4 vCPUs, summing to 24 s.", "Its runs, timed or not, include those on the perfect crystal, and the semilocal search for the defect's structures."]}}